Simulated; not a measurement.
{"formula": "Cs3Ag2CdF9", "space_group": "P-3m1", "property": "magnetic ground state among collinear orders", "method": {"name": "r²SCAN", "program": "dft", "known_error": "On insulators without a U in our tests, it told rightly whether a magnet has a net moment or is an antiferromagnet in 124 of 135, missed measured ordered moments by 0.4 μB on average, and gave an order to 9 of 22 that really have none. Its competing phases and elements may have used any of our builds. Put on one zero, their energies agreed within 0.13 meV per atom in nine of ten, but about one magnetic run in fifty ended in another state."}, "notes": ["The moments are spins alone, and a site's is that within a sphere whose radius is about 0.4 of its atom's shortest bond.", "A label such as F1 counts that element's sites, in the structure's order."], "caution": "Some of these results are doubtful; see the notes after them.", "values": {"magnetic_order": "antiferromagnetic", "kind_of_order_is_decided_in_this_method": true, "net_moment_μB_per_formula_unit": 0.0, "site_moments_μB": {"Ag": [0.44, -0.44], "F1": [0.15, -0.15, 0.0], "F2": [0.04, -0.04]}, "list_of_orders": [{"order": "the ground state's order (spins opposed in 1/3 of the Ag–Ag pairs at 4.42 Å, 2/3 at 6.29 Å and 1/3 at 6.33 Å)", "energy_meV_per_magnetic_atom": -17.7}, {"order": "spins opposed in 1/3 of the Ag–Ag pairs at 4.42 Å, 2/3 at 6.29 Å and 2/3 at 6.33 Å", "energy_meV_per_magnetic_atom": -15.8}, {"order": "spins opposed in none of the Ag–Ag pairs at 4.42 Å, none at 6.29 Å and all at 6.33 Å (0.5 μB on Ag)", "energy_meV_per_magnetic_atom": -3.0}, {"order": "parallel spins (0.5 μB on Ag)", "energy_meV_per_magnetic_atom": 0}]}, "structure": {"cell": {"a": 6.287, "c": 7.701}, "sites": [["Cs", "1a", 0, 0, 0], ["Cs", "2d", "1/3", "2/3", 0.3346], ["Ag", "2d", "1/3", "2/3", 0.8371], ["Cd", "1b", 0, 0, 0.5], ["F", "3e", 0.5, 0, 0], ["F", "6i", 0.1661, 0.8339, 0.6681]], "relaxed_in": "r²SCAN", "starting_structure": "a calculated one from the Alexandria database"}, "ground_state": {"method": "r²SCAN", "program": "dft", "energy_above_hull_meV_per_atom": 23}, "notes_on_the_results": {"notes": ["By their coarse meshes of k-points, the list's energies can be several meV off.", "Spins are opposed in 1/3 of the Ag–Ag pairs at 4.41 Å and in 2/3 at 6.29 Å. The spins form (100) layers 1.8 to 3.6 Å apart, two up and two down. The pairs that F bridges at over 140° are Ag–F–Ag at 4.41 Å (180°), 1/3 opposed.", "This is the lowest state found from nine collinear starts. The list's distances and energies, per Ag, are from rougher runs with fewer k-points, on the structure relaxed from parallel spins. With the two compared states relaxed and with the full k-points, this state lies 25 meV per Ag below parallel spins. The list leaves out further states, from +8.1 up.", "In its magnetic order, a distortion strains the crystal by up to 1.0% and shifts atoms by up to 0.03 Å, which is averaged out in the structure that is given. Before that averaging, Ag has 6 F at 2.18 to 2.26 Å.", "Without a U, the gap in r²SCAN of a compound with moments on an open d shell can be several times too narrow."]}}